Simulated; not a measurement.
{"formula": "Zr4V2In3C3", "space_group": "C2/c", "property": "Bader charges", "method": {"name": "r²SCAN, with Bader's analysis of the density", "program": "our DFT code", "known_error": "In our tests on over 100 crystals, our DFT code's and VASP's mean charges of an element differed by 0.01 e in the median, and by about 0.3 e at most, in perchlorates, where our DFT code's match a calculation with all the electrons."}, "notes": ["A Bader charge is not an oxidation state: in a salt it's usually smaller, and in an alloy it also counts how the atoms share the space.", "Our own script averages the atoms' charges, and gives any maximum of the density on a bond between two like atoms of a non-metal or metalloid to those atoms.", "Electrons between the atoms, as in an electride, count as an atom's unless the density has a maximum there."], "values": {"mean_charges_e": {"Zr": 1.58, "V": 1.15, "In": -0.8, "C": -2.08}, "mean_basin_volumes_Å3": {"Zr": 14.1, "V": 11.4, "In": 26.3, "C": 13.6}}, "structure": {"cell": {"a": 9.733, "b": 5.623, "c": 14.87, "beta": 102.71}, "sites": [["Zr", "8f", 0.1132, 0.0785, 0.0869], ["Zr", "8f", 0.218, 0.0855, 0.413], ["V", "8f", 0.062, 0.4147, 0.9305], ["In", "4e", 0, 0.8876, 0.25], ["In", "8f", 0.153, 0.4295, 0.2482], ["C", "4c", 0.25, 0.25, 0], ["C", "8f", 0.0785, 0.2641, 0.5001]], "relaxed_in": "r²SCAN", "starting_structure": "a calculated one from the Open Quantum Materials Database"}, "ground_state": {"method": "r²SCAN", "program": "our DFT code", "energy_above_hull_meV_per_atom": 51, "magnetic_order": "none"}, "run_times": {"this_property": ["Our DFT code, r²SCAN single point with Bader charges (24 atoms, 243 k-points): 34 s on 16 vCPUs (Intel Xeon)."]}}